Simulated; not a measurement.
{"formula": "FeScF6", "space_group": "R-3", "property": "dielectric response", "method": {"name": "r²SCAN+U (U = 2.5 eV on Fe) finite displacements for the vibrations and the Born charges, by forces and Berry phases, and HSE06 perturbation theory for the electronic permittivity, at 0 K, in its magnetic order", "program": "dft", "known_error": "In our tests of this method on magnetic insulators in which HSE06 gave a value, most of them with a U, the electronic permittivity was typically 5% from the measured one (12 crystals, whose mean errors reached 10%), and the static one typically 7% (15, many measured at room temperature, whose mean errors reached 21%)."}, "notes": ["Perturbation theory here doesn't take r²SCAN with spin, so the electronic permittivity is HSE06's, on the same structure.", "The indices and the reflectance, at normal incidence, hold well below the gap and above the vibrations, and the polarisability is by Clausius and Mossotti's relation. A single permittivity is a mean over directions, and the single index and the reflectance follow from the mean electronic permittivity. The principal indices are listed lowest first, and the birefringence is their spread.", "Tensors have x along a and y in the plane of a and b, and a Born tensor is that of the atom at its site's listed position, with a row for each direction of the field.", "The listed frequencies are harmonic, at Γ and transverse, with each degenerate set given once. Stability away from Γ wasn't calculated.", "The remaining notes are on the crystal's structure and ground state.", "In our tests on five chlorides and bromides, the gap in r²SCAN with a U was up to 1.5 eV too narrow. We have tested no fluoride, whose gap may be several eV too narrow.", "r²SCAN+U can choose the wrong magnetic order, or give one to a crystal that really has none."], "structure": {"cell": {"a": 5.321, "c": 13.724}, "sites": [["Fe", "3a", 0, 0, 0], ["Sc", "3b", 0, 0, 0.5], ["F", "18f", 0.0076, 0.4121, 0.7483]], "relaxed_in": "r²SCAN+U (U = 2.5 eV on Fe)", "starting_structure": "a calculated one, made by putting other elements into a structure from the Materials Project or the Crystallography Open Database and relaxing it with the learned potential PET-OMat"}, "values": {"static_permittivity": 8.04, "electronic_permittivity": 2.27, "ionic_permittivity": 5.77, "refractive_index": 1.51, "principal_refractive_indices": [1.503, 1.503, 1.515], "birefringence": 0.012, "reflectance_below_the_gap": 0.041, "electronic_polarisability_Å3_per_formula_unit": 7.97, "static_permittivity_tensor": [[7.79, 0, 0], [0, 7.79, 0], [0, 0, 8.52]], "electronic_permittivity_tensor": [[2.26, 0, 0], [0, 2.26, 0], [0, 0, 2.29]], "born_charges_e": [{"site": "Fe", "mean": 3.67, "tensor": [[3.63, 0.34, 0], [-0.34, 3.63, 0], [0, 0, 3.76]]}, {"site": "Sc", "mean": 4.0, "tensor": [[3.95, -0.41, 0], [0.41, 3.95, 0], [0, 0, 4.1]]}, {"site": "F", "mean": -1.28, "tensor": [[-1.54, -0.47, 0.75], [-0.49, -0.99, 0.44], [0.76, 0.43, -1.31]]}], "infrared_active_frequencies_cm-1": [153, 173, 202, 205, 384, 391, 473, 478], "permittivity_that_each_adds": [0.15, 0.05, 1.36, 2.2, 0.23, 0.01, 0.66, 1.11], "other_optical_frequencies_cm-1": [92, 170, 259, 279, 441, 637], "highest_polar_longitudinal_frequency_cm-1": 678}, "ground_state": {"method": "r²SCAN+U", "program": "dft", "energy_above_hull_meV_per_atom": 8, "magnetic_order": "antiferromagnetic"}, "notes_on_the_results": {"notes": ["Of the 5.77 that the ions add to the mean permittivity, 2.20 comes from the vibration at 205 cm⁻¹ (kinetic energy 53% F, 24% Fe and 23% Sc), 1.36 from that at 202 cm⁻¹ (64% F, 22% Fe and 14% Sc) and 1.11 from that at 478 cm⁻¹ (84% F). The lowest vibration that adds 0.1 or more is at 153 cm⁻¹ (98% F), and adds 0.15. The polar vibrations' mean frequency, weighted by what each adds and taken over inverse squares, is 236 cm⁻¹.", "The lowest optical vibration's kinetic energy is 100% F, and the highest one's 100% F.", "The structure's symmetry forbids piezoelectricity.", "For comparison, the crystal was relaxed again and calculated wholly in PBEsol, with a U of 3.5 eV on Fe. Its volume there is 5.7% larger. Its gap on the k-mesh is then 3.49 eV. That gives a mean electronic permittivity of 2.54 and a static one of 9.22, with the lowest vibration at 51 cm⁻¹. That relaxation, and any run in PBEsol with phonons or Berry phases, count in this record's times, but not in its values."]}, "run_times": {"this_property": ["r²SCAN+U finite-difference Γ-point phonons with their ground state (16 atoms, 49 k-points, spin-polarised): 1.9 min on 16 vCPUs (Intel Xeon).", "r²SCAN+U single point with Berry-phase polarisation, 9 runs (16 atoms, 5×5×5 k-mesh, spin-polarised): 9 to 47 s each on 16 vCPUs, summing to 4.0 min.", "HSE06 single point (16 atoms, 16 k-points, spin-polarised): 11 s on 16 vCPUs (AMD EPYC).", "HSE06 DFPT permittivity and Born charges with their ground state (16 atoms, 16 k-points, further k-points of its own for the field's response, spin-polarised): 98 s on 16 vCPUs (AMD EPYC).", "PBEsol+U single point (16 atoms, 49 k-points, spin-polarised): 6 s on 4 vCPUs (AMD EPYC).", "PBEsol+U single point (16 atoms, 196 k-points, spin-polarised): 9 s on 16 vCPUs (AMD EPYC).", "PBEsol+U relaxation (16 atoms, 49 k-points, spin-polarised, 8 steps): 9 s on 16 vCPUs (AMD EPYC).", "PBEsol+U single point with band energies, 2 runs (16 atoms, 196 k-points, spin-polarised): 11 s (bands at 47 k-points) and 11 s (bands at 17 k-points) on 16 vCPUs.", "PBEsol+U DFPT Γ-point phonons, permittivity and Born charges with their ground state (16 atoms, 49 k-points, further k-points of its own for the field's response, spin-polarised): 49 s on 16 vCPUs (Intel Xeon).", "Together these used 2.5 vCPU-hours."]}}